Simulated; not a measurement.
{"formula": "KNiF3", "space_group": "Pm-3m", "property": "the elastic constants, and the bulk, shear and Young's moduli", "method": {"name": "small strains, starting from the crystal as relaxed in vdW-DF3-opt2", "program": "VASP 6.6.1", "run_in": "vdW-DF3-opt2", "as_run": ["VASP strained the relaxed crystal, in vdW-DF3-opt2."], "in_general": "The cell is strained slightly along each independent direction, its atoms are relaxed, and the elastic constants are read from the stresses, in the ground state's own method and magnetic order. The moduli are Hill's means for a dense polycrystal at 0 K. They say how a perfect crystal gives at first, and nothing of when it yields or breaks. Our DFT code, VASP or ABINIT gives the forces and stresses, and our own scripts fit the constants to them. Outside our DFT code they also relax the atoms, and they correct VASP's stress for its cutoff."}, "notes": ["VASP strained the relaxed crystal, in vdW-DF3-opt2."], "structure": {"cell": {"a": 4}, "sites": [["K", "1a", 0, 0, 0], ["Ni", "1b", 0.5, 0.5, 0.5], ["F", "3c", 0, 0.5, 0.5]], "relaxed_in": "vdW-DF3-opt2", "starting_structure": "a measured one from the Crystallography Open Database"}, "values": {"bulk_modulus_in_GPa": 85, "shear_modulus_in_GPa": 43, "Young's_modulus_in_GPa": 111}, "notes_on_the_results": {"notes": ["Elastic constants in GPa (atoms relaxed under strains of about 1%): C₁₁ = 162, C₁₂ = 46.3, C₄₄ = 35.4.", "A polycrystal, by Hill's mean: bulk modulus 85.0 GPa, shear modulus 43.1 GPa, Young's modulus 111 GPa, Poisson's ratio 0.28."]}, "run_times": {"this_calculation": ["The learned potential PET-OMat, finite-difference Hessian to precondition DFT's relaxation, 3 runs (10 atoms): 1 s each on 4 vCPUs (AMD EPYC), summing to 3 s.", "VASP, vdW-DF3-opt2 relaxation in a fixed cell for the elastic constants, 3 runs (10 atoms, 5×5×5 k-mesh, spin-polarised, 1 step): 78 s to 2.2 min each on 16 vCPUs, summing to 5.6 min.", "Together these used 90 vCPU-minutes."]}}